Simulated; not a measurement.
{"series": "Ni(CO)*, on the clean faces of conductors", "what_changes": "the face", "about": "These values are gathered from the members' own records, and the series may have further members that aren't given here. A pair of members is compared in the methods that have both. The methods disagree on it if two put it in opposite orders, each by more than any stated margin, and it's otherwise too close to tell if one is within that margin. Signs are counted likewise. A percentage is null where the mean size is within the margin. Agreement between methods doesn't show that they're right.", "quantities": [{"quantity": "the energy of Ni(solid) + CH4(g) + H2O(g) → Ni(CO)* + 3 H2(g), in eV", "methods_and_checks": ["Plane-wave PAW DFT. rev-vdW-DF2 made the structures and vibrations, from starts that learned potentials proposed, and r²SCAN+rVV10, optB88-vdW and RPBE are single points on those structures. optB88-vdW is close kin to rev-vdW-DF2, so their agreement shows little, and RPBE has no dispersion, so it binds large fragments too weakly. A star marks what is adsorbed. Each fragment is alone in its cell on a clean face, where a film that grows is crowded and rough. Energies are electronic, with no zero-point energy unless they say so. Against 9 binding energies of H, O and small molecules on Ru, Rh and Ir, derived from measurements, the mean absolute error was 0.33 eV (29% of the mean size) in rev-vdW-DF2, 0.49 (43%) in r²SCAN+rVV10, 0.33 (29%) in optB88-vdW and 0.29 (25%) in RPBE. In rev-vdW-DF2, all of them were too strong. RPBE's error is mostly that of NH₃ and two alkanes, which it binds too weakly or not at all. In rev-vdW-DF2, 7 differences between them of over 0.2 eV (0.61 on average) were 25% off, and 100% had the right sign. So rev-vdW-DF2 missed our pass mark (0.2 eV and 25%, with differences under 50% off and 85% right in sign). Trends between faces are barely tested. No measured case had a halogen, a precursor or a large ligand, or was on Mo or a compound. In all 26 whole reactions that were checked against tabulated enthalpies (of metal halides, carbonyls and RuO₄), all four methods put the way from the gaseous precursor to the film too far uphill, by a mean 1.6 to 1.9 eV a molecule (47% to 57% of the mean size). Their spread doesn't show this error, and how it's shared among the steps is unknown."], "members": [{"member": "Ni(111)", "rev-vdW-DF2": 1.95, "r²SCAN+rVV10": 2.19, "optB88-vdW": 1.87, "RPBE": 2.44}, {"member": "NiAl(100)", "rev-vdW-DF2": 0.49, "r²SCAN+rVV10": 0.81, "optB88-vdW": 0.34, "RPBE": 0.65}, {"member": "NiAl(110)", "rev-vdW-DF2": 1.98, "r²SCAN+rVV10": 2.36, "optB88-vdW": 1.84, "RPBE": 2.11}, {"member": "NiSi(010)", "rev-vdW-DF2": 0.63, "r²SCAN+rVV10": 0.75, "optB88-vdW": 0.59, "RPBE": 0.9}, {"member": "NiSi(111)", "rev-vdW-DF2": 0.39, "r²SCAN+rVV10": 0.52, "optB88-vdW": 0.34, "RPBE": 0.61}, {"member": "NiSi₂(111)", "rev-vdW-DF2": 0.94, "r²SCAN+rVV10": 1.13, "optB88-vdW": 0.89, "RPBE": 1.07}, {"member": "Ni₂Al₃(10-11)", "rev-vdW-DF2": 0.78, "r²SCAN+rVV10": 1.12, "optB88-vdW": 0.64, "RPBE": 0.93}, {"member": "δ-Ni₂Si(100)", "rev-vdW-DF2": 0.94, "r²SCAN+rVV10": 1.2, "optB88-vdW": 0.83, "RPBE": 1.11}], "agreement": {"margin": 0.05, "all methods but RPBE": {"on_each_member's_sign": {"agree": 8, "disagree": 0}, "on_each_pair's_order": {"agree": 22, "disagree": 2, "too_close_to_tell": 4}}, "all methods": {"on_each_member's_sign": {"agree": 8, "disagree": 0}, "on_each_pair's_order": {"agree": 22, "disagree": 3, "too_close_to_tell": 3}}, "r²SCAN+rVV10 against rev-vdW-DF2": {"on_each_member's_sign": {"agree": 8, "disagree": 0}, "on_each_pair's_order": {"agree": 24, "disagree": 1, "too_close_to_tell": 3}, "mean_difference": 0.247, "mean_absolute_difference_as_percent_of_the_mean_size": 24.4, "mean_absolute_difference_in_changes_between_members_as_percent_of_their_mean_size": 16.8}, "optB88-vdW against rev-vdW-DF2": {"on_each_member's_sign": {"agree": 8, "disagree": 0}, "on_each_pair's_order": {"agree": 24, "disagree": 0, "too_close_to_tell": 4}, "mean_difference": -0.095, "mean_absolute_difference_as_percent_of_the_mean_size": 9.4, "mean_absolute_difference_in_changes_between_members_as_percent_of_their_mean_size": 7.8}, "RPBE against rev-vdW-DF2": {"on_each_member's_sign": {"agree": 8, "disagree": 0}, "on_each_pair's_order": {"agree": 24, "disagree": 0, "too_close_to_tell": 4}, "mean_difference": 0.215, "mean_absolute_difference_as_percent_of_the_mean_size": 21.2, "mean_absolute_difference_in_changes_between_members_as_percent_of_their_mean_size": 17.6}}}]}